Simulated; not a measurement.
{"formula": "Ca2Mg2As3", "space_group": "C2/m", "property": "spin–orbit splittings at the band edges", "method": {"name": "r²SCAN with spin–orbit coupling", "program": "dft", "known_error": "In our tests on 11 semiconductors with no atom heavier than tellurium, r²SCAN's split-off energies were typically 5% under the measured ones (in Carrier and Wei, arXiv:cond-mat/0403409), while its gaps are usually too narrow, and its spin splittings have had only one test against measurement (Sakano et al., arXiv:1205.3005)."}, "notes": ["The bands, and so the gap, were made self-consistent with spin–orbit coupling, with no atom moved.", "The crystal has an inversion, which with time reversal keeps every level twofold, so no band's spins are split.", "Coordinates of k are in the reciprocal axes of the conventional cell."], "values": {"r²SCAN_gap_without_the_coupling_eV": 0.74, "r²SCAN_gap_with_the_coupling_eV": 0.73, "valence_top_at": "zone-boundary point k = (1, 0, 0)", "conduction_bottom_at": "zone-boundary point k = (1, 0, −0.5)", "valence_spin_splitting_meV": 0, "valence_spin_splitting_coefficient_α_eV_Å": 0, "conduction_spin_splitting_meV": 0, "conduction_spin_splitting_coefficient_α_eV_Å": 0}, "structure": {"cell": {"a": 15.812, "b": 4.328, "c": 11.949, "beta": 125.87}, "sites": [["Ca", "4i", 0.1178, 0, 0.4683], ["Ca", "4i", 0.2314, 0, 0.8289], ["Mg", "4i", 0.0876, 0, 0.1591], ["Mg", "4i", 0.4527, 0, 0.1828], ["As", "4i", 0.1261, 0, 0.9732], ["As", "4i", 0.3456, 0, 0.6874], ["As", "4i", 0.4174, 0, 0.3791]], "relaxed_in": "r²SCAN", "starting_structure": "a calculated one from the Alexandria database"}, "ground_state": {"method": "r²SCAN", "program": "dft", "energy_above_hull_meV_per_atom": 45, "magnetic_order": "none"}, "notes_on_the_results": {"notes": ["Without the coupling, neither edge is a threefold level that lies clear of the other bands, so no split-off energy is given.", "The remaining notes are on the crystal's structure and ground state.", "At its size, the gap in r²SCAN is typically 20 to 40% too narrow, by our tests, and can be under half the real one."]}, "run_times": {"this_property": ["r²SCAN+SOC single point with band energies (14 atoms, 54 k-points, with a search for the band edges over many further k-points): 25 s on 16 vCPUs (AMD EPYC)."]}}